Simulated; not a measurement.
{"formula": "Zr3NiPd3As4", "space_group": "Pm", "property": "relaxed structure and formation energy", "method": {"name": "r²SCAN", "program": "dft", "known_error": "On compounds other than oxides and halides in our tests, it missed measured formation enthalpies by 0.06 eV per atom and volumes by 1.6% on average. Its competing phases and elements may have used any of our builds. Put on one zero, their energies agreed within 0.13 meV per atom in nine of ten, but about one magnetic run in fifty ended in another state."}, "notes": ["A learned potential took the relaxation's first steps, and DFT finished it. No distortion of lower symmetry was looked for, except any that an order of spins or orbitals brings, so the crystal may be unstable against one.", "The hull is built from a list of measured and predicted phases of these elements, in the same method. Most of those were relaxed by a learned potential and then loosely by DFT, which in a few left the potential's cell as it was.", "In our tests the cohesive energies of 22 transition metals missed by 0.4 eV per atom on average, and a compound carries its elements' errors in proportion.", "The states at the Fermi level are averaged over about 0.1 eV.", "A label such as Zr1 counts that element's sites, in the structure's order.", "Our list of phases has no other structure of this formula, so none was compared."], "structure": {"cell": {"a": 6.588, "b": 3.884, "c": 7.646, "beta": 91.48}, "sites": [["Zr", "1a", 0, 0, 0], ["Zr", "1a", 0.4954, 0, 0.1277], ["Zr", "1b", 0.5628, 0.5, 0.5016], ["Ni", "1b", 0.1847, 0.5, 0.2557], ["Pd", "1a", 0.3935, 0, 0.7464], ["Pd", "1a", 0.889, 0, 0.381], ["Pd", "1b", 0.6706, 0.5, 0.8738], ["As", "1a", 0.2742, 0, 0.4258], ["As", "1a", 0.8049, 0, 0.6926], ["As", "1b", 0.2725, 0.5, 0.9448], ["As", "1b", 0.7936, 0.5, 0.1914]], "relaxed_in": "r²SCAN", "before_relaxation": {"source": "a calculated one from the Open Quantum Materials Database", "space_group": "Pm", "cell": {"a": 6.605, "b": 3.911, "c": 7.711, "beta": 91.16}, "sites": [["Zr", "1a", 0, 0, 0], ["Zr", "1a", 0.4948, 0, 0.1289], ["Zr", "1b", 0.5629, 0.5, 0.5005], ["Ni", "1b", 0.1841, 0.5, 0.2573], ["Pd", "1a", 0.3921, 0, 0.7468], ["Pd", "1a", 0.8898, 0, 0.3805], ["Pd", "1b", 0.6723, 0.5, 0.8722], ["As", "1a", 0.2738, 0, 0.4281], ["As", "1a", 0.8075, 0, 0.6926], ["As", "1b", 0.2745, 0.5, 0.9456], ["As", "1b", 0.7932, 0.5, 0.1904]]}}, "values": {"formation_energy_eV_per_atom": -0.904, "energy_above_hull_meV_per_atom": 22, "cohesive_energy_eV_per_atom": 5.04, "band_gap_eV": 0.0, "states_at_fermi_level_per_eV_per_atom": 0.11, "unenhanced_sommerfeld_coefficient_mJ_per_K2_per_mol_of_atoms": 0.26, "density_g_per_cm3": 8.08, "volume_Å3_per_atom": 17.78, "magnetic_order": "none", "dimensions_of_bonding": 3, "is_polar": true, "nearest_neighbours_Å": {"Ni–As": 2.4, "Pd–As": 2.46, "Zr–As": 2.65}, "neighbours": {"Zr1": "5 As (1 at 2.65, 2 at 2.69 and 2 at 2.80 Å), 2 Ni at 2.99 Å, 4 Pd (1 at 3.02, 2 at 3.05 and 1 at 3.28 Å) and 2 Zr at 3.38 and 3.49 Å [1 more As at 3.68 Å]", "Zr2": "5 As (1 at 2.74, 2 at 2.79 and 2 at 2.80 Å), 4 Pd (1 at 2.97, 2 at 3.00 and 1 at 3.20 Å), 2 Ni at 3.00 Å and 4 Zr (1 at 3.38, 2 at 3.48 and 1 at 3.49 Å)", "Zr3": "5 As (2 at 2.77, 1 at 2.85 and 2 at 2.89 Å), 5 Pd (1 at 2.92, 2 at 2.94 and 2 at 3.06 Å), 1 Ni at 3.08 Å and 2 Zr at 3.48 Å", "Ni": "4 As (2 at 2.40, 1 at 2.46 and 1 at 2.61 Å), 2 Pd at 2.93 Å and 5 Zr (2 at 2.99, 2 at 3.00 and 1 at 3.08 Å) [NiAs₄ tetrahedron, angles 94 to 118°]", "Pd1": "4 As (1 at 2.55, 2 at 2.60 and 1 at 2.75 Å), 2 Pd at 2.82 Å and 4 Zr (2 at 2.94, 1 at 2.97 and 1 at 3.28 Å) [PdAs₄ tetrahedron, angles 97 to 118°]", "Pd2": "4 As (1 at 2.46, 2 at 2.49 and 1 at 2.55 Å), 2 Ni at 2.93 Å and 4 Zr (1 at 3.02, 2 at 3.06 and 1 at 3.20 Å) [PdAs₄ tetrahedron, angles 97 to 120°]", "Pd3": "4 As (1 at 2.54, 2 at 2.56 and 1 at 2.69 Å), 2 Pd at 2.82 Å and 5 Zr (1 at 2.92, 2 at 3.00 and 2 at 3.05 Å) [PdAs₄ tetrahedron, angles 95 to 118°]", "As1": "2 Ni at 2.40 Å, 2 Pd at 2.55 Å and 3 Zr (1 at 2.74 and 2 at 2.77 Å)", "As2": "4 Pd (1 at 2.46, 2 at 2.56 and 1 at 2.75 Å) and 3 Zr (1 at 2.65 and 2 at 2.89 Å)", "As3": "1 Ni at 2.46 Å, 3 Pd (2 at 2.60 and 1 at 2.69 Å) and 4 Zr (2 at 2.69 and 2 at 2.79 Å)", "As4": "3 Pd (2 at 2.49 and 1 at 2.54 Å), 1 Ni at 2.61 Å and 5 Zr (4 at 2.80 and 1 at 2.85 Å)"}, "shortest_distances_of_other_pairs_Å": {"Ni–Ni": 3.88}, "lowest_mixture_of_other_formulas": [{"formula": "Zr3Pd4As4", "space_group": "Pm", "share_of_atoms": 0.727, "formation_energy_eV_per_atom": -0.934, "structure_is_from": "OQMD"}, {"formula": "Zr2Ni3As3", "space_group": "Pnma", "share_of_atoms": 0.22, "formation_energy_eV_per_atom": -0.861, "structure_is_from": "OQMD"}, {"formula": "Zr2NiAs2", "space_group": "P6_3/mmc", "share_of_atoms": 0.041, "formation_energy_eV_per_atom": -1.142, "structure_is_from": "the Materials Project"}, {"formula": "ZrPd3", "space_group": "P6_3/mmc", "share_of_atoms": 0.011, "formation_energy_eV_per_atom": -0.847, "structure_is_from": "the Materials Project"}], "energy_above_that_mixture_meV_per_atom": 22}, "notes_on_the_results": {"notes": ["Through its 5 As, Zr1 shares edges with 4 Zr, 2 Ni and 4 Pd, and corners with 8 Zr (Zr–As–Zr 134 to 140°) and 8 Pd. Through its 5 As, Zr2 shares edges with 6 Zr, 2 Ni and 4 Pd, and corners with 4 Zr (Zr–As–Zr 138 to 140°), 2 Ni and 6 Pd. Through its 5 As, Zr3 shares edges with 4 Zr, 1 Ni and 5 Pd, and corners with 4 Zr (Zr–As–Zr 134 to 135°), 3 Ni and 5 Pd. Through its 4 As, Ni shares edges with 5 Zr and 2 Pd, and corners with 5 Zr, 2 Ni (Ni–As–Ni 108°) and 6 Pd. Through its 4 As, Pd1 shares edges with 4 Zr and 2 Pd, and corners with 6 Zr, 4 Ni and 4 Pd (Pd–As–Pd 97 to 114°). Through its 4 As, Pd2 shares edges with 4 Zr and 2 Ni, and corners with 8 Zr and 8 Pd (Pd–As–Pd 102 to 129°). Through its 4 As, Pd3 shares edges with 5 Zr and 2 Pd, and corners with 5 Zr, 2 Ni and 6 Pd (Pd–As–Pd 99 to 129°).", "The formation energy is relative to ω-Zr (lower in r²SCAN than its usual form), ferromagnetic fcc Ni, fcc Pd (ferromagnetic in r²SCAN, unlike the real metal; the moments lower that metal by about 10 meV per Pd atom) and black As (not its usual form).", "No lower state came from starting with parallel or opposed spins.", "It has no gap, as the valence and conduction bands overlap, by at least 0.42 eV."]}, "run_times": {"relaxation_and_ground_state": ["The learned potential PET-OMat, first guess at the structure, which DFT may not use (11 atoms): 10 s on 4 vCPUs (Intel Xeon).", "r²SCAN single point, 5 runs (11 atoms): from 18 s (168 k-points, light settings) to 30 s (54 k-points, spin-polarised) on 4 vCPUs (AMD EPYC), summing to 2.0 min.", "r²SCAN single point, 8 runs: from 14 s (11 atoms, 168 k-points, spin-polarised, light settings) to 38 s (22 atoms, 90 k-points, spin-polarised, light settings) on 16 vCPUs, summing to 3.4 min.", "r²SCAN relaxation (11 atoms, 200 k-points, 6 steps): 24 s on 16 vCPUs (AMD EPYC).", "r²SCAN single point with band energies, 4 runs (11 atoms, 240 k-points): from 14 s (bands at 15 k-points) to 59 s (bands at 1,080 k-points) on 16 vCPUs (AMD EPYC), summing to 2.0 min.", "Together these used 1.7 vCPU-hours."]}}